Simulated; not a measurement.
{"formula": "Sr2GaTaO6", "space_group": "I4/m", "property": "point defect", "of": {"defect": "Ga on Sr's site"}, "method": {"name": "HSE06 supercell at one k-point, with the atoms held where r²SCAN left them after a search in PBEsol, and corrected for its size", "program": "VASP 6.6.1, with our DFT code for the band gap and the permittivities, and pydefect 0.10.1 for the correction", "known_error": "This sort of defect wasn't checked systematically, but donors' levels deeper than 0.1 eV were 0.3 eV from measured ones on average, and anion vacancies' 0.5 eV."}, "notes": ["Charges from +1 to −1 were calculated, in a supercell of 60 atoms whose images lie 9.6 Å apart. There, at one mean-value k-point, away from Γ, VASP relaxed twelve defect structures with PBEsol, and then, with r²SCAN, the best at each charge that the defect held. A relaxation stops, often at its first step in the second functional, once it is predicted to gain under 4 meV more in the first or 8 meV in the second, and that gain is counted. One that runs out of steps may have up to 50 meV left. The size correction (after Kumagai and Oba) uses a static permittivity of 25 to 27 by axis.", "Only the nearest neighbours are listed, so longer bonds may be left out.", "In such a compound of Ta, HSE06's gap may be too wide as well as too narrow, and the levels' depths err with it.", "The remaining notes are on the crystal's structure and ground state.", "In a wide-gap oxide of Ti, V, Nb, Ta, Mo or W, the gap in r²SCAN is typically 0 to 15% below the measured edge of absorption, by our tests.", "With spin–orbit coupling a gap in r²SCAN is usually too narrow, so it needn't be nearer the real one than the gap without."], "values": {"host_band_gap_eV": 5.66, "stable_charges": [1, -1], "transition_levels": [{"charges": "+1/-1", "above_valence_band_eV": 2.93, "below_conduction_band_eV": 2.73}]}, "structure": {"cell": {"a": 5.561, "c": 7.927}, "sites": [["Sr", "4d", 0, 0.5, 0.25], ["Ga", "2a", 0, 0, 0], ["Ta", "2b", 0, 0, 0.5], ["O", "4e", 0, 0, 0.2503], ["O", "8h", 0.2222, 0.2777, 0]], "relaxed_in": "r²SCAN", "starting_structure": "a measured one from the Crystallography Open Database"}, "ground_state": {"method": "r²SCAN", "program": "our DFT code", "energy_above_hull_meV_per_atom": 0, "magnetic_order": "none"}, "notes_on_the_results": {"notes": ["VASP then ran HSE06 on three of the defect's structures and on the perfect cell, with the atoms held. Those are the states that were stable in r²SCAN or might become so, and the hybrid hasn't tested any other charge. The valence-band top is the perfect cell's highest level, moved by r²SCAN's step from its k-point to the true top, and the gap of 5.7 eV is HSE06's by our DFT code. These values leave out spin–orbit coupling, which narrows the ground state's gap by 0.11 eV.", "As the Fermi level rises through the gap, the defect's charge goes from +1 to −1. (+1/−1) lies 2.93 eV above the valence-band top and 2.73 eV below the conduction-band bottom. It takes more than one electron at once (negative U), and there the charge 0 lies 0.26 eV higher.", "Counting from the valence-band top, the study from r²SCAN's energies, in the same gap, has (+1/−1) at 2.91 eV.", "At a charge of +1, it has 6 O at 1.92 to 2.72 Å, where Sr had 12 O at 2.64 to 2.95 Å (of which 6 O are now 3.34 to 3.63 Å away), and lies 0.9 Å off the site, and one O atom has moved 0.8 Å towards the defect's site. At a charge of −1, it has 12 O at 2.71 to 3.00 Å, where Sr had 12 O at 2.64 to 2.95 Å."]}, "run_times": {"this_property": ["Our DFT code, HSE06 single point with band energies (10 atoms, 4×4×4 k-mesh, bands at 3 k-points): 24 s on 16 vCPUs (AMD EPYC).", "Our DFT code, r²SCAN single point with band energies (10 atoms, 6×6×6 k-mesh, bands at 4 k-points): 11 s on 4 vCPUs (AMD EPYC).", "Our DFT code, r²SCAN DFPT Γ-point phonons, permittivity and Born charges with their ground state (10 atoms, 4×4×4 k-mesh, further k-points of its own for the field's response): 21 s on 16 vCPUs (Intel Xeon).", "pydefect, finite-size charge corrections, 12 runs: 2 to 3 s each on 4 vCPUs (AMD EPYC), summing to 28 s.", "Its runs, timed or not, include those on the perfect crystal, and the semilocal search for the defect's structures."]}}